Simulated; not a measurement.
{"molecule": "InEt", "what": "The cross section and rate for the ionisation of ethylindium by electrons, with its polarisability, in the gas", "formula": "C2H5In", "ligands": {"Et": "ethyl"}, "about": "Each species is calculated as one molecule in vacuum, in its lowest form found. Molecules are chosen to fill series, and some have never been made.", "series": ["The ions of MEt, in the gas", "The ions of InX, in the gas", "The ions of InHₙEt, in the gas", "The ions of InMeₙEt, in the gas", "The ions of InEtₙ, in the gas", "The ions of InEtClₙ, in the gas"], "method": {"structure": "The lowest form found of the neutral, a singlet, from starts that the learned potential OrbMol-v2 proposed. It was relaxed in ωB97X-D3(BJ), in PySCF.", "cross_section": "The binary-encounter-Bethe (BEB) model of Kim and Rudd (Phys. Rev. A 50, 3954), a formula with no fitted constant, on the binding and kinetic energies of Hartree–Fock orbitals from PySCF 2.15.1. Those are in def2-TZVP. The level with the largest share (97%) of the orbital that ωB97X-D3(BJ)'s ion lacks is moved to ωB97M-V's vertical ionisation energy, as is any that lies above that, and the others keep Hartree–Fock's energies, which are often too deep. The rates depend strongly on those levels, so they're rougher than the peak. It's the total over all the ions that a collision gives, but leaves out excitation followed by autoionisation. Orbitals of like energies are listed together. Atoms beyond Ne have that basis uncontracted, and SBKJC core potentials, after Huo and Kim (Chem. Phys. Lett. 319, 576). Ionisation from those cores is left out.", "on_G₀W₀'s_levels": "The same sum, on ωB97X-D3(BJ)'s orbitals in that basis, with their binding energies from PySCF's G₀W₀ (density-fitted, by analytic continuation), and with no level moved. Each estimates a band of the photoelectron spectrum, without spin–orbit coupling, though beyond about 20 eV a real band often breaks up into satellites. Levels that DFT puts deeper than 40 eV only keep DFT's energies, and are marked so. A level's make-up is Löwdin's, in the free atoms' orbitals.", "dipole_and_polarisability": "ωB97M-V without its VV10 term, in PySCF, with all electrons in x2c-TZVPPall and diffuse functions. The polarisability is the electronic part alone, from the dipole in small static fields."}, "checks_against_measurements": ["On 13 measured peak cross sections of main-group molecules (etchants, CO2 and halides of Si, Ga, Ge and Sn), BEB on Hartree–Fock's levels is off by a mean of 1.54 Å² (20.6%), and it misses the limits that were set beforehand (20% in values, 50% in their differences, and 85% of those with the right sign). Its mean signed error is -9.8%, and its largest is 3.71 Å². Its differences between related molecules are 38% off, and 10 of the 11 that are clearly not zero have the right sign. On those 13, BEB on G₀W₀'s levels is off by 22.7%, and misses the limits too. On 7 more (alcohols, oxides of nitrogen and C2H2), which are too few to judge, the two are off by 12.5% and 20.6%, or 16.1% and 19.5% with a rough value for SiMe4.", "The rates, and the cross sections away from the peak, aren't checked.", "On 240 measured photoelectron bands up to 20 eV, of 50 small closed-shell molecules with no metal (matched in order), G₀W₀ is off by a mean of 0.24 eV (1.6%) and at most 1.0 eV, which passes the limit of 3% that was set beforehand. On 58 measured first bands of closed shells, many with heavy atoms, G₀W₀ is off by a mean of 0.15 eV (1.3%) and at most 0.5 eV, which passes the limit of 3% that was set beforehand. Radicals' aren't checked.", "On 16 measured polarisabilities (of hydrides, halides, three metallocenes and OsO4), ωB97M-V is off by a mean of 0.31 Å³ (3.6%), which passes the limit of 6% that was set beforehand, as do its trends. It had no case like this one, so this counts as unchecked."], "vertical_ionisation_energy_eV": {"ωB97M-V": 7.24, "PBE0-D3(BJ)": 7.11, "r²SCAN-D4": 7.07, "B2GP-PLYP-D3(BJ)": 7.18, "CCSD(T)": 7.28}, "Hartree–Fock_orbitals_[binding_eV,kinetic_eV,electrons]": [[7.1, 22.6, 2, "moved to the ionisation energy"], [11.5, 23.2, 2], [12.9, 27.5, 2], [13.4, 31.7, 2], [15.4, 24.7, 2], [15.9, 24.0, 2], [22.0, 34.7, 2], [26.6, 73.9, 2], [27.3, 122.7, 8], [27.6, 80.8, 2], [96.7, 89.6, 6], [144.1, 59.8, 2], [304.7, 435.9, 4]], "BEB_cross_section_Å²": {"8 eV": 0.269, "10 eV": 0.981, "12 eV": 1.63, "15 eV": 2.9, "20 eV": 5.14, "30 eV": 7.96, "50 eV": 10.2, "70 eV": 10.6, "100 eV": 10.1, "200 eV": 8.0, "500 eV": 4.77, "1000 eV": 2.93}, "its_peak": {"eV": 68, "Å²": 10.6}, "BEB_rate_coefficient_for_Maxwellian_electrons_m³_per_s": {"kT = 2 eV": {"value": 1e-15, "with_the_methods'_highest_and_lowest_ionisation_energies": [9.9e-16, 1.1e-15]}, "kT = 3 eV": {"value": 5e-15, "with_the_methods'_highest_and_lowest_ionisation_energies": [4.9e-15, 5.4e-15]}, "kT = 5 eV": {"value": 2.2e-14, "with_the_methods'_highest_and_lowest_ionisation_energies": [2.2e-14, 2.3e-14]}, "kT = 10 eV": {"value": 8.9e-14, "with_the_methods'_highest_and_lowest_ionisation_energies": [8.8e-14, 9.1e-14]}}, "on_G₀W₀'s_levels": {"G₀W₀_levels_[binding_eV,kinetic_eV,electrons,make-up]": [[7.3, 26.0, 2, "38% C 2p, 25% In 5p"], [11.4, 23.4, 2, "55% In 5s, 30% C 2p"], [12.2, 28.1, 2, "51% C 2p, 47% H 1s"], [12.5, 32.3, 2, "76% C 2p"], [14.4, 24.7, 2, "64% C 2p, 26% H 1s"], [14.8, 24.5, 2, "64% C 2p, 32% H 1s"], [19.5, 36.1, 2, "37% C 2s, 36% H 1s"], [23.4, 96.4, 2, "70% In 4d"], [23.9, 57.3, 2, "44% C 2s, 28% In 4d"], [24.0, 121.2, 8, "100% In 4d"], [84.5, 89.9, 6, "100% In 4p", "DFT's"], [127.6, 60.5, 2, "100% In 4s", "DFT's"], [278.7, 435.5, 4, "99% C 1s", "DFT's"]], "BEB_cross_section_Å²": {"8 eV": 0.237, "10 eV": 0.891, "12 eV": 1.51, "15 eV": 2.97, "20 eV": 5.41, "30 eV": 8.62, "50 eV": 11.1, "70 eV": 11.4, "100 eV": 11.0, "200 eV": 8.69, "500 eV": 5.18, "1000 eV": 3.18}, "its_peak": {"eV": 68, "Å²": 11.4}, "BEB_rate_coefficient_for_Maxwellian_electrons_m³_per_s": {"kT = 2 eV": 9.7e-16, "kT = 3 eV": 5e-15, "kT = 5 eV": 2.3e-14, "kT = 10 eV": 9.5e-14}, "agreement": "Its first level, at 7.26 eV, is 1% above ωB97M-V's vertical ionisation energy without its spin–orbit shift. Its peak is 8% above that on Hartree–Fock's levels, and its rate at kT = 3 eV is 1% below theirs."}, "in_ωB97M-V": {"dipole_moment_D": 0.26, "mean_polarisability_Å³": 11.7}, "atoms_in_ωB97X-D3(BJ)_Å": "In 0.000 0.000 0.000; C -0.970 1.619 -2.446; C 0.320 0.914 -2.005; H -1.813 0.921 -2.505; H -1.263 2.406 -1.740; H -0.887 2.095 -3.430; H 1.153 1.627 -1.972; H 0.603 0.145 -2.735", "run_times": ["ωB97X-D3(BJ) relaxations of a neutral species, with its vibrations, and its single points in four functionals and with spin–orbit coupling, and its ions at that structure, its Hartree–Fock orbitals and its dipole in small fields, in PySCF (8 atoms): 303 s on 4 vCPUs (AMD EPYC).", "ωB97X-D3(BJ) single points of a neutral and its cation, with the neutral's Hartree–Fock orbitals and G0W0 levels, in PySCF (8 atoms): 31 s on 4 vCPUs (AMD EPYC)."]}